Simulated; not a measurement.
{"formula": "Li2CeSmSe4", "space_group": "P2/m", "property": "magnetic ground state among collinear orders", "method": {"name": "r²SCAN", "program": "our DFT code", "known_error": "On compounds of Ce, Yb and the actinides in our tests, it told rightly whether a magnet has a net moment or is an antiferromagnet in 29 of 41, and gave moments to 30 of 43 that have no magnetic order. Its competing phases and elements may have used any of our builds. Put on one zero, their energies agreed within 0.13 meV per atom in nine of ten, but about one magnetic run in fifty ended in another state."}, "notes": ["The moments are spins alone, and a site's is that within a sphere whose radius is about 0.4 of its atom's shortest bond.", "Sm is calculated as trivalent, with its 4f electrons held in the core, so their moment and levels are left out. Its PAW file is pslibrary's, regenerated with an added f projector that was set by agreement with VASP.", "r²SCAN leaves the 4f electron of trivalent Ce at the Fermi level, which can make an insulator a metal. A partly filled 4f shell has several states in r²SCAN, and a calculation can end in one that is up to 0.1 eV per atom above the lowest. Sm's empty 4f level may really lie below the conduction band, and narrow the gap.", "Beside the open 4f shell of trivalent Ce, Eu or Yb, the gap in r²SCAN usually opens at the 4f levels, and was 4 to 8 times too narrow in our tests on five oxides.", "The moment on Ce is the spin alone, without the orbital moment, which opposes the spin and is usually larger."], "caution": "Some of these results are doubtful; see the notes after them.", "structure": {"cell": {"a": 6.95, "b": 4.195, "c": 7.272, "beta": 110.4}, "sites": [["Li", "1a", 0, 0, 0], ["Li", "1f", 0, 0.5, 0.5], ["Ce", "1e", 0.5, 0.5, 0], ["Sm", "1g", 0.5, 0, 0.5], ["Se", "2m", 0.2425, 0, 0.7428], ["Se", "2n", 0.2442, 0.5, 0.2523]], "relaxed_in": "r²SCAN", "starting_structure": "a calculated one from the Alexandria database"}, "values": {"magnetic_order_without_the_4f_moments_of_Sm": "antiferromagnetic", "kind_of_order_is_decided_in_this_method": false, "net_moment_without_the_4f_moments_of_Sm_μB_per_formula_unit": 0.0, "site_moments_without_the_4f_moments_of_Sm_μB": {"Ce": [1.01, -1.01]}, "list_of_orders": [{"order": "the ground state's order (spins opposed in all of the Ce–Ce pairs at 4.19 Å, none at 6.95 Å and none at 7.27 Å)", "energy_meV_per_magnetic_atom": -0.4}, {"order": "spins opposed in all of the Ce–Ce pairs at 4.19 Å, all at 6.95 Å and none at 7.27 Å", "energy_meV_per_magnetic_atom": -0.4}, {"order": "spins opposed in all of the Ce–Ce pairs at 4.19 Å, none at 6.95 Å and all at 7.27 Å", "energy_meV_per_magnetic_atom": -0.2}, {"order": "spins opposed in all of the Ce–Ce pairs at 4.19 Å, all at 6.95 Å and all at 7.27 Å", "energy_meV_per_magnetic_atom": -0.1}, {"order": "parallel spins", "energy_meV_per_magnetic_atom": 0}]}, "ground_state": {"method": "r²SCAN", "program": "our DFT code", "energy_above_hull_meV_per_atom": 0}, "notes_on_the_results": {"notes": ["By their coarse meshes of k-points, the list's energies can be several meV off.", "The magnetic order is undecided, since the lowest states are too close to rank with confidence. One of them has a net moment of 1.0 μB per formula unit, and the values are for another. Spins are opposed in all of the Ce–Ce pairs at 4.19 Å. The spins form alternating (010) layers, 4.2 Å apart.", "This is the lowest state found from nine collinear starts. The list's distances and energies, per Ce, are from rougher runs with fewer k-points, on the structure relaxed from parallel spins. With the full k-points, and relaxed only where that promised a gain, this state lies 0.3 meV per Ce below parallel spins. Relaxing this order promised next to no gain, so its structure is the one to which the parallel start relaxed. The gap depends on the order: in r²SCAN and on the same k-points, another state, with a net moment of 1.0 μB per formula unit, has a gap that is 0.08 eV narrower. The list leaves out further states, from 0.0 up."]}}